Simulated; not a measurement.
{"formula": "Cd2ZnTe2Se", "space_group": "Cmc2_1", "property": "point defect", "of": {"defect": "N on Te's site"}, "method": {"name": "r²SCAN+rVV10 supercell at one k-point, searched from several starting structures in PBEsol, corrected for its size, and set against HSE06's band edges", "program": "VASP 6.6.1, with our DFT code for the band edges and the permittivity, and pydefect 0.10.1 for the correction", "known_error": "Twenty-four acceptors' levels were 0.26 eV from measured ones on average, and mostly too deep; formation energies were 0.5 eV off for Schottky and Frenkel pairs, nearly all in halides, and a like calculation of neutral oxygen vacancies was 0.8 eV off."}, "notes": ["Charges from +1 to −1 were calculated, in a supercell of 48 atoms whose images lie 10.4 Å apart. There, at one mean-value k-point, away from Γ, VASP relaxed eight defect structures with PBEsol, and then, with r²SCAN+rVV10, the best at each charge that the defect held. A relaxation stops, often at its first step in the second functional, once it is predicted to gain under 4 meV more in the first or 8 meV in the second, and that gain is counted. One that runs out of steps may have up to 50 meV left. The size correction (after Kumagai and Oba) uses a static permittivity of 10.0 to 10.5 by axis.", "N₂ is taken as no richer than at 1000 K and 1 bar, and all else is at 0 K.", "Only the nearest neighbours are listed, so longer bonds may be left out.", "The remaining notes are on the crystal's structure and ground state.", "The gap in r²SCAN+rVV10 is typically 20 to 30% too narrow, by our tests.", "With spin–orbit coupling a gap in r²SCAN+rVV10 is usually too narrow, so it needn't be nearer the real one than the gap without."], "structure": {"cell": {"a": 13.283, "b": 7.594, "c": 7.158}, "sites": [["Cd", "8b", 0.1564, 0.1779, 0], ["Zn", "4a", 0, 0.3558, 0.4768], ["Te", "8b", 0.1562, 0.1794, 0.6063], ["Se", "4a", 0, 0.3562, 0.1321]], "relaxed_in": "r²SCAN+rVV10", "starting_structure": "a calculated one from the Alexandria database"}, "values": {"host_band_gap_eV": 1.75, "stable_charges": [0, -1], "transition_levels": [{"charges": "0/-1", "above_valence_band_eV": 0.06, "below_conduction_band_eV": 1.69, "kind": "shallow acceptor"}], "formation_energy_with_fermi_level_at_valence_band_top_eV": {"0": 3.37, "-1": 3.43}, "formation_energy_with_fermi_level_in_mid_gap_eV": 2.56, "growth_for_these_energies": {"favours_the_defect": "most", "chemical_potentials_from_elements_at_0_K_eV": {"N": -1.03, "Te": -1.03}, "in_equilibrium_with": ["the phases into which the crystal would decompose, in its place", "elemental Cd", "N₂ gas at 1000 K and 1 bar", "solid CdTe from the Materials Project"]}}, "ground_state": {"method": "r²SCAN+rVV10", "program": "our DFT code", "energy_above_hull_meV_per_atom": 30, "magnetic_order": "none"}, "notes_on_the_results": {"notes": ["Aligned by the mean electrostatic potential, HSE06's valence-band top lies 0.24 eV below r²SCAN+rVV10's, and its conduction-band bottom 0.19 eV above r²SCAN+rVV10's, whose gap is 1.31 eV with the supercell's settings. These values leave out spin–orbit coupling, which narrows the ground state's gap by 0.20 eV. Unless it is said below, a deep level stays put while those edges move, so its depth changes by that edge's shift.", "The level (0/−1) is shallow: no deeper state of its hole was found by a search that began in PBEsol, and a hydrogen-like model with a calculated band mass of 0.47 free-electron masses binds it by roughly 0.061 eV.", "At a charge of −1, it has 1 Zn at 1.95 Å and 3 Cd at 2.21 Å, where Te had 1 Zn at 2.64 Å and 3 Cd at 2.82 Å.", "These energies put the crystal 30 meV per atom above its competing phases of other formulas, which is within the functional's error, so it is taken as level with them, which narrows the chemical potentials' range or fixes them."]}, "run_times": {"this_property": ["Our DFT code, r²SCAN single point, 2 runs (12 atoms): 11 s (36 k-points) and 20 s (120 k-points) on 4 vCPUs (AMD EPYC 9R45).", "Our DFT code, r²SCAN single point with band energies, 3 runs (12 atoms): from 31 s (64 k-points, bands at 4 k-points) to 43 s (36 k-points, bands at 51 k-points) on 4 vCPUs (Intel Xeon), summing to 1.9 min.", "Our DFT code, HSE06 single point (12 atoms, 48 k-points): 3.2 min on 16 vCPUs (AMD EPYC).", "Our DFT code, r²SCAN DFPT Γ-point phonons, permittivity and Born charges with their ground state (12 atoms, 72 k-points, 6×6×6 k-mesh for the density and further k-points of its own for the field's response): 3.8 min on 16 vCPUs (Intel Xeon).", "pydefect, finite-size charge corrections, 8 runs: 2 s each on 4 vCPUs (Intel Xeon), summing to 16 s.", "Its runs, timed or not, include those on the perfect crystal, and any on an element, but not those behind its hull of competing phases."]}}